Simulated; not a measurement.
{"formula": "AgTe2Se", "space_group": "I4/mmm", "property": "plasma frequency and Fermi velocity", "method": {"name": "r²SCAN+rVV10", "program": "The DFT code and BoltzTraP2 26.3.1", "known_error": "In our tests on 28 metals, its plasma frequencies missed the measured ones by 13% in the median and were mostly too high, most of all in the magnets Fe and FeSn, at 1.7 and 2.6 times the measured."}, "notes": ["BoltzTraP2 interpolated the bands from 1269 irreducible k-points. The sums over the Fermi surface are at 300 K, without spin–orbit coupling. The plasma frequency is Drude's, unscreened. All electrons are taken to have one mean free path λ, which isn't calculated. Correlations that make electrons heavier are left out."], "structure": {"cell": {"a": 5.788, "c": 6.083}, "sites": [["Ag", "2a", 0, 0, 0], ["Te", "4c", 0, 0.5, 0], ["Se", "2b", 0, 0, 0.5]], "relaxed_in": "r²SCAN+rVV10", "starting_structure": "a calculated one from the Alexandria database"}, "values": {"plasma_frequency_eV": 6.82, "rms_fermi_velocity_1e5_m_per_s": 10.9, "resistivity_times_mean_free_path_1e-16_ohm_m2": 12.8, "lowest_plasma_frequency_eV": 6.43, "highest_plasma_frequency_eV": 7.01, "resistivity_times_mean_free_path_along_best_axis_1e-16_ohm_m2": 11.7, "resistivity_times_mean_free_path_along_worst_axis_1e-16_ohm_m2": 15.8}, "ground_state": {"method": "r²SCAN+rVV10", "program": "dft", "energy_above_hull_meV_per_atom": 19, "magnetic_order": "none"}, "notes_on_the_results": {"notes": ["The plasma frequency is 7.01 eV in the ab plane and 6.43 along c, with a root mean square of 6.82. On their own k-mesh, these sums have 0.38 states per eV and atom at the Fermi level.", "The resistivity times λ is 11.7 × 10⁻¹⁶ Ω m² in the ab plane and 15.8 along c, with a harmonic mean of 12.8."]}, "run_times": {"this_property": ["r²SCAN+rVV10 single point with band energies, 5 runs (4 atoms, 8×8×8 k-mesh): from 8 s (bands at 75 k-points) to 15 s (bands at 320 k-points) on 4 vCPUs, summing to 58 s.", "r²SCAN+rVV10 single point with band energies, 2 runs (4 atoms, 8×8×8 k-mesh): 8 s (bands at 453 k-points) and 10 s (bands at 1,269 k-points) on 16 vCPUs (AMD EPYC).", "BoltzTraP2, band interpolation and Boltzmann transport, 4 runs (4 atoms): from 7 s (3 bands, 75 irreducible k-points) to 19 s (4 bands, 1,269 irreducible k-points) on 4 vCPUs (AMD EPYC), summing to 50 s.", "Together these used 12 vCPU-minutes."]}}